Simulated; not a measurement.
{"title": "Selective deposition: binding and first reactions of MoOCl₄ [tetrachlorooxomolybdenum] on α-cristobalite SiO₂(101) with 4.9 Si–H per nm²", "notation": "A star marks what is bound to the surface. ·H marks a molecule or ligand that has taken up a hydrogen.", "series": [{"series": "Selective deposition: MoOCl₄ [tetrachlorooxomolybdenum] on each surface", "what_changes": "the surface"}, {"series": "Selective deposition: each precursor on α-cristobalite SiO₂(101) with 4.9 Si–H per nm²", "what_changes": "the precursor"}], "method": {"slab": "The slab was cut from the bulk crystal, with two sheets of tetrahedra. Its lowest layers are held at the bulk's places, and their cut bonds are capped with H. Its top was annealed with the learned potential PET-MAD-S 1.6, and r²SCAN+rVV10 then chose among several forms. For this record DFT relaxed all but the 40 held atoms of the slab's 104 (Si₃₂H₁₆O₅₆), in a periodic cell of 12.86 by 12.86 Å at 99° (1.63 nm²) that is 27.5 Å high.", "dft": "Plane-wave PAW DFT, with a cutoff of 540 eV (around which the plane waves fade out), the Γ point alone, Gaussian smearing of 0.01 eV and a dipole correction. Each gas is one molecule in a box, at the same cutoff. Structures were converged on r²SCAN+rVV10's own forces, to 0.03 eV/Å unless a doubt says otherwise, by our optimiser, in which a learned potential only chooses the next point. Each energy is then a single point with a search for lower electronic states, magnetic ones included. The values in HSE06-D3(BJ), optB88-vdW, rev-vdW-DF2 and ωB97M-V are such single points on r²SCAN+rVV10's structures, and not those methods' own minima or saddles.", "search_for_poses": "Poses of the whole molecule were proposed by the learned potential PET-MAD-S 1.6.0 and another learned potential, from 208 starts and by brief heating. DFT relaxed 6 of the lowest. The bound state is the lowest that stayed whole, of those and of the reactions' own starts, and a lower one may exist.", "search_for_reactions": "The sorts of reaction were chosen by rule, from the molecule's groups and the face's sites. Each was searched with the potential PET-MAD (PET-MAD-S 1.6, learned from r²SCAN without spin), with D3(BJ) added, from many docked starts at a few sites of each kind and from the lowest poses, by climbing from half-made bonds and by driving them. A second search with a learned potential proposed further paths. DFT followed the likeliest paths of the likeliest sorts, going by their tops and by how firmly their products are held. A product is its own path's, and a lower one may lie at another site. A saddle has a negative curvature in DFT, and was followed down on both sides. No barrier was searched for between the gas, the bound state and a path's own start. A lower path, or another reaction altogether, may exist.", "warnings": "The optimiser's points go through the program's interface for dynamics, which can warn of a trajectory's energy whenever the search jumps to an unrelated structure. A real change of electronic state at a given structure shows against its single point, and is then listed as a doubt.", "states": "All of these are r²SCAN+rVV10's, unless a key names another method. An atom's number is its place in the cell, and a bonded neighbour is any atom within about 1.3 times the sum of the covalent radii, which at a saddle can be a mere contact. Energies count from the surface before the step, with any arriving gas far away. An imaginary wavenumber is from DFT's curvature along a direction that the optimiser's model gave, so its size is a lower limit. A slab's gap and edges are those of the whole thin slab at its k-points, surface states and underside included, so they aren't the material's own. Where a molecule has no bound empty level, its LUMO is a state of its box. The dipole is the whole cell's, and is positive where its positive end is on top. Lists of vibrations hold the other atoms still, and so can give a smaller imaginary one. Positions are those of the molecule and the atoms that hold it, with the vacuum along +z."}, "known_errors": ["This method's transition states missed our check against measurements: r²SCAN+rVV10 put 18 of 19, mostly of small molecules on silicon and metals, lower against the gas than experiments do, and was off by 0.38 eV on average (76% of their mean size, or 3.7 decades in a rate at 250 °C), and rev-vdW-DF2 by 0.30 eV (59%). A second check judged r²SCAN+rVV10's mean errors by pass marks that we fixed beforehand. Its measurements are mostly of small molecules, and its desorptions mostly of weakly bound ones, near 200 K. The 55 free-energy barriers to desorption from metals were 22% off, mostly too high, which passes, but is no better than guessing one value for all (rev-vdW-DF2 was 30% off, mostly too low, and misses). Without Au and Ag r²SCAN+rVV10's error is 32%, which would miss. The 31 on bare oxides and graphite were 18% off, which passes (rev-vdW-DF2 was 29% off, and misses). The 20 prefactors of desorption were 1.5 decades off, mostly too high, which only just passes, but is no better than guessing one value for all. The 16 free-energy barriers to a first reaction on metals were 26% off, mostly too low, which misses (rev-vdW-DF2 was 26% off, mostly too low, and misses). The 14 free-energy barriers to a layer's decomposition on metals were 51% off, mostly too high, which misses, and is no better than guessing one value for all (rev-vdW-DF2 was 50% off, and misses). The worst was four times too high, in a perfect layer that left its fragments no free site, and 3 more layers gave no value. The 10 chances that a precursor reacts at a collision were 4.2 decades off, too high in 8, which misses, and is no better than guessing one value for all (rev-vdW-DF2 was 4.0 decades off, too high in 8, and misses). About half of those references are our estimates from the dose that saturates a face, whereas the calculation is for its best site. The 12 chances that H₂ or CH₄ reacts at a collision with a metal were 1.6 decades off, too high in 12, which passes (rev-vdW-DF2 was 1.0 decades off, too high in 10, and passes). The 43 full layers' densities were 27% off, which misses. On metals the outcome was right for 42 of 43 molecules that react on heating, and 18 of 27 that leave whole, which misses. Another 5 of its slowest cases hadn't ended. No rate was checked for a precursor of Mo, Ru or Hf, on a native oxide, or for any precursor on a layer.", "In r²SCAN+rVV10, 39 bound states moved by 0.02 eV on average (1% of the binding), and by 0.2 eV at most. The tops of 34 fastest reactions moved by 0.11 eV (11% of the barrier): four were lower by 0.1 to 0.5 eV, and three were higher, the worst by 0.8 and 1.2 eV. Once a slower reaction's top fell by 0.5 eV, which made it the fastest. Both searches share their potentials and their rules for sites, so they can miss the same path.", "Outside the rates, energies are electronic ones, extrapolated to no smearing, with no zero-point, thermal or entropy terms and no spin–orbit coupling. They hold for this slab and coverage, and the slab's size wasn't varied for this case.", "The face is one ideal slab, without steps, defects or impurities other than any that its description names, and it carries one such molecule in each cell.", "These are calculated steps on ideal slabs, and no forecast of whether or where a film grows, even where the methods agree. A rule that we built on such steps called 22 of 50 published cases of selective deposition rightly (44%), where always saying “no selectivity” gets 25."], "doubts": ["Some of these results are doubtful; see the notes after them."], "binding": {"value": {"quantity": "adsorption energy, which is negative where it binds. With its sign turned it's the barrier to desorption, if none lies in the way of adsorption", "eV": {"r²SCAN+rVV10": -0.51, "HSE06-D3(BJ)": -0.69, "optB88-vdW": -0.63, "rev-vdW-DF2": -0.43, "ωB97M-V": -0.55}, "agreement": "The slab's 5 methods with dispersion agree on the sign, and span 0.26 eV, or 51% of r²SCAN+rVV10's value."}, "relaxed_poses_above_the_lowest_in_r²SCAN+rVV10_eV": "0.00, 0.00, 0.00, 0.07, 0.11, 0.11. These are the relaxations' own energies, before any search for a lower magnetic state.", "held_by": "no bond or hydrogen bond, going by distances", "shortest_distances_Å": {"its Mo to the face's H": 2.45}, "states": {"the surface alone": {"bonded_neighbours_Å": {"Si73": "H97 1.47, O71 1.62, O68 1.62, O49 1.62", "H97": "Si73 1.47"}, "bader_charges_e": {"Si73": 3.24, "H97": -0.71}, "gap_eV": {"r²SCAN+rVV10": 7.39, "HSE06-D3(BJ)": 8.55}, "band_edges_from_the_vacuum_eV": {"r²SCAN+rVV10": {"highest_filled": -8.14, "lowest_empty": -0.74}, "HSE06-D3(BJ)": {"highest_filled": -8.93, "lowest_empty": -0.38}}, "dipole_e_Å": 0.07}, "the free molecule": {"bonded_neighbours_Å": {"Mo105": "O106 1.65, Cl110 2.29, Cl107 2.29, Cl109 2.29, Cl108 2.29"}, "bader_charges_e": {"Mo105": 2.39}, "homo_lumo_gap_eV": {"r²SCAN+rVV10": 1.66, "HSE06-D3(BJ)": 2.49}}, "the bound molecule": {"bonded_neighbours_Å": {"Si73": "H97 1.48, O71 1.61, O68 1.61, O49 1.61", "H97": "Si73 1.48", "Mo105": "O106 1.65, Cl110 2.30, Cl108 2.30, Cl107 2.30, Cl109 2.30"}, "bader_charges_e": {"Si73": 3.25, "H97": -0.72, "Mo105": 2.39, "sum over the atoms from the gas": -0.03}, "gap_eV": {"r²SCAN+rVV10": 1.72, "HSE06-D3(BJ)": 2.54}, "dipole_e_Å": -0.11}}, "vibrations": {"method": "r²SCAN+rVV10, harmonic, with imaginary wavenumbers written as negative", "moving_atoms": "Cl4MoO", "zero_point_energy_less_the_reactants_eV": 0.01, "wavenumbers_per_cm": [1051, 394, 393, 386, 306, 261, 260, 217, 176, 155, 152, 84, 62, 59, 40, 27, 24, 16]}, "positions_Å": "O49 5.62 8.46 11.29; O68 3.51 6.96 11.89; O71 5.93 6.01 12.22; Si73 5.02 7.34 12.28; H97 5.08 7.88 13.66; Mo105 4.79 7.48 16.06; O106 4.60 7.28 17.69; Cl107 3.49 5.79 15.20; Cl108 6.62 6.17 15.61; Cl109 3.07 8.91 15.53; Cl110 6.18 9.30 15.94"}, "reactions": [{"sort": "a swap of its Cl for the hydrogen of the face's Si–H", "equation": "Si–H* + MoOCl₄ → Si–Cl* + MoHOCl₃", "reacting_bonds": {"where_the_path's_search_began": "at a SiH bonded to three O", "bonds_to_form": ["Si81–Cl108", "Mo105–H101"], "bonds_to_break": ["Si81–H101"], "bonds_free_to_break_or_stay": ["Mo105–Cl108"]}, "outcome": "One saddle was found on the path.", "values": [{"quantity": "barrier, from the bound molecule to the highest saddle", "eV": {"r²SCAN+rVV10": 1.12, "HSE06-D3(BJ)": 1.13, "optB88-vdW": 1.16, "rev-vdW-DF2": 1.11, "ωB97M-V": 1.17}, "agreement": "The slab's 5 methods with dispersion span 0.06 eV, or 5% of r²SCAN+rVV10's value."}, {"quantity": "energy of the highest saddle, from the reactants apart", "eV": {"r²SCAN+rVV10": 0.61, "HSE06-D3(BJ)": 0.44, "optB88-vdW": 0.54, "rev-vdW-DF2": 0.69, "ωB97M-V": 0.61}, "agreement": "The slab's 5 methods with dispersion agree on the sign, and span 0.25 eV, or 41% of r²SCAN+rVV10's value."}, {"quantity": "reaction energy with all the products on the surface, from the reactants apart", "eV": {"r²SCAN+rVV10": -0.68, "HSE06-D3(BJ)": -0.96, "optB88-vdW": -0.65, "rev-vdW-DF2": -0.52, "ωB97M-V": -1.01}, "agreement": "The slab's 5 methods with dispersion agree on the sign, and span 0.49 eV, or 72% of r²SCAN+rVV10's value."}, {"quantity": "reaction energy with the by-product in the gas, from the reactants apart", "eV": {"r²SCAN+rVV10": -0.34, "HSE06-D3(BJ)": -0.51, "optB88-vdW": -0.24, "rev-vdW-DF2": -0.24, "ωB97M-V": -0.63}, "agreement": "The slab's 5 methods with dispersion agree on the sign, and span 0.39 eV, or 115% of r²SCAN+rVV10's value."}, {"quantity": "desorption energy of the by-product, which includes the surface's relaxation afterwards, with no barrier searched for", "eV": {"r²SCAN+rVV10": 0.34, "HSE06-D3(BJ)": 0.46, "optB88-vdW": 0.41, "rev-vdW-DF2": 0.27, "ωB97M-V": 0.38}, "agreement": "The slab's 5 methods with dispersion agree on the sign, and span 0.19 eV, or 56% of r²SCAN+rVV10's value."}], "states": [{"state": "the path's start", "is": "a minimum", "energy_eV": -0.36, "lengths_Å": {"Si81–Cl108": 3.72, "Mo105–H101": 3.83, "Si81–H101": 1.47, "Mo105–Cl108": 2.29}, "bonded_neighbours_Å": {"Si81": "H101 1.47, O85 1.62, O78 1.62, O57 1.62", "H101": "Si81 1.47", "Mo105": "O106 1.65, Cl109 2.29, Cl110 2.29, Cl107 2.29, Cl108 2.29", "Cl108": "Mo105 2.29"}, "bader_charges_e": {"Si81": 3.24, "H101": -0.7, "Mo105": 2.39, "Cl108": -0.44, "sum over the atoms from the gas": -0.01}, "gap_eV": {"r²SCAN+rVV10": 1.7, "HSE06-D3(BJ)": 2.53}, "dipole_e_Å": 0.06}, {"state": "the saddle", "is": "a saddle", "energy_eV": 0.61, "lengths_Å": {"Si81–Cl108": 2.5, "Mo105–H101": 1.85, "Si81–H101": 1.61, "Mo105–Cl108": 2.58}, "angles_deg": {"H101–Si81–Cl108": 74, "Mo105–Cl108–Si81": 79, "Si81–H101–Mo105": 137, "Cl108–Mo105–H101": 69}, "imaginary_wavenumber_per_cm": 96, "bonded_neighbours_Å": {"Si81": "O85 1.60, O78 1.61, O57 1.64, H101 1.61, Cl108 2.50", "H101": "Si81 1.61, Mo105 1.85", "Mo105": "O106 1.66, H101 1.85, Cl109 2.25, Cl110 2.28, Cl107 2.30, Cl108 2.58", "Cl108": "Si81 2.50, Mo105 2.58"}, "bader_charges_e": {"Si81": 3.24, "H101": -0.59, "Mo105": 2.37, "Cl108": -0.65}, "gap_eV": {"r²SCAN+rVV10": 1.59, "HSE06-D3(BJ)": 2.48}, "dipole_e_Å": 0.03}, {"state": "the path's end", "is": "a minimum", "energy_eV": -0.68, "lengths_Å": {"Si81–Cl108": 2.04, "Mo105–H101": 1.67, "Si81–H101": 4.15, "Mo105–Cl108": 3.49}, "bonded_neighbours_Å": {"Si81": "O85 1.60, O78 1.61, O57 1.61, Cl108 2.04", "H101": "Mo105 1.67", "Mo105": "O106 1.66, H101 1.67, Cl107 2.27, Cl109 2.28, Cl110 2.28", "Cl108": "Si81 2.04"}, "bader_charges_e": {"Si81": 3.3, "H101": -0.2, "Mo105": 2.24, "Cl108": -0.79}, "gap_eV": {"r²SCAN+rVV10": 2.13, "HSE06-D3(BJ)": 3.03}, "dipole_e_Å": -0.2}, {"state": "the surface after the step", "is": "a minimum", "lengths_Å": {"Si81–Cl108": 2.03}, "bonded_neighbours_Å": {"Si81": "O85 1.61, O78 1.61, O57 1.61, Cl108 2.03", "Cl108": "Si81 2.03"}, "bader_charges_e": {"Si81": 3.3, "Cl108": -0.79}, "gap_eV": {"r²SCAN+rVV10": 7.33, "HSE06-D3(BJ)": 8.43}, "band_edges_from_the_vacuum_eV": {"r²SCAN+rVV10": {"highest_filled": -8.25, "lowest_empty": -0.91}, "HSE06-D3(BJ)": {"highest_filled": -9.0, "lowest_empty": -0.57}}, "dipole_e_Å": -0.05}, {"state": "the leaving gas", "is": "a molecule of MoHOCl₃", "lengths_Å": {"Mo105–H101": 1.68}, "bonded_neighbours_Å": {"H101": "Mo105 1.68", "Mo105": "O106 1.66, H101 1.68, Cl110 2.27, Cl107 2.27, Cl109 2.27"}, "bader_charges_e": {"H101": -0.2, "Mo105": 2.24}, "homo_lumo_gap_eV": {"r²SCAN+rVV10": 2.14, "HSE06-D3(BJ)": 3.04}}], "vibrations_at_its_top": {"method": "r²SCAN+rVV10, harmonic, with imaginary wavenumbers written as negative", "moving_atoms": "HCl4MoO2Si", "zero_point_energy_less_the_reactants_eV": -0.01, "wavenumbers_per_cm": [1842, 1178, 1016, 998, 762, 695, 575, 508, 415, 387, 362, 318, 273, 268, 227, 223, 183, 172, 144, 123, 104, 84, 68, 40, 32, 32, -81]}, "positions_Å": {"the saddle": "O57 5.35 11.11 11.71; O78 3.80 12.94 12.45; Si81 5.20 12.27 12.86; O85 6.48 13.23 12.81; H101 5.56 11.09 13.90; Mo105 5.68 10.89 15.74; O106 6.31 9.35 15.59; Cl107 3.53 10.19 15.32; Cl108 4.71 13.20 15.14; Cl109 5.47 11.29 17.94; Cl110 7.68 11.91 15.36", "the surface after the step": "O57 5.35 11.09 11.70; O78 3.87 13.12 12.39; Si81 5.17 12.27 12.78; O85 6.47 13.22 12.84; Cl108 4.90 11.47 14.63"}}, {"sort": "addition of the face's Si–H to its oxo ligand", "equation": "Si–H* + MoOCl₄ → Si–(MoOCl₄·H)*", "reacting_bonds": {"where_the_path's_search_began": "at a SiH bonded to three O, with that group's own hydrogen", "bonds_to_form": ["H99–Mo105", "O106–Si75"], "bonds_to_break": ["Si75–H99"]}, "outcome": "One saddle was found on the path.", "values": [{"quantity": "barrier, from the bound molecule to the highest saddle", "eV": {"r²SCAN+rVV10": 1.27, "HSE06-D3(BJ)": 1.44, "optB88-vdW": 1.33, "rev-vdW-DF2": 1.28, "ωB97M-V": 1.53}, "agreement": "The slab's 5 methods with dispersion span 0.26 eV, or 20% of r²SCAN+rVV10's value."}, {"quantity": "energy of the highest saddle, from the reactants apart", "eV": {"r²SCAN+rVV10": 0.77, "HSE06-D3(BJ)": 0.75, "optB88-vdW": 0.7, "rev-vdW-DF2": 0.85, "ωB97M-V": 0.97}, "agreement": "The slab's 5 methods with dispersion agree on the sign, and span 0.27 eV, or 35% of r²SCAN+rVV10's value."}, {"quantity": "reaction energy with all the products on the surface, from the reactants apart", "eV": {"r²SCAN+rVV10": -0.55, "HSE06-D3(BJ)": -0.84, "optB88-vdW": -0.53, "rev-vdW-DF2": -0.37, "ωB97M-V": -0.73}, "agreement": "The slab's 5 methods with dispersion agree on the sign, and span 0.47 eV, or 85% of r²SCAN+rVV10's value."}], "notes": ["Where two minima follow each other on the path, the saddle between them wasn't located. They can differ in conformation or in bonding.", "HSE06-D3(BJ)'s values are less sure, since the program warned of the saddle (dispersion reference change)."], "states": [{"state": "the saddle", "is": "a saddle", "energy_eV": 0.77, "lengths_Å": {"H99–Mo105": 1.86, "O106–Si75": 2.03, "Si75–H99": 1.64}, "angles_deg": {"Si75–H99–Mo105": 112, "H99–Si75–O106": 73}, "imaginary_wavenumber_per_cm": 179, "bonded_neighbours_Å": {"Si75": "O72 1.61, O51 1.61, O66 1.64, O106 2.03, H99 1.64", "H99": "Si75 1.64, Mo105 1.86", "Mo105": "O106 1.74, H99 1.86, Cl110 2.25, Cl109 2.29, Cl108 2.30, Cl107 2.34", "O106": "Mo105 1.74, Si75 2.03"}, "bader_charges_e": {"Si75": 3.28, "H99": -0.57, "Mo105": 2.35, "O106": -0.93, "sum over the atoms from the gas": -0.28}, "gap_eV": {"r²SCAN+rVV10": 1.53, "HSE06-D3(BJ)": 2.37}, "dipole_e_Å": -0.03}, {"state": "the path's end", "is": "a minimum", "energy_eV": -0.55, "lengths_Å": {"H99–Mo105": 1.65, "O106–Si75": 1.66, "Si75–H99": 2.89}, "bonded_neighbours_Å": {"Si75": "O51 1.60, O72 1.60, O66 1.60, O106 1.66", "H99": "Mo105 1.65", "Mo105": "H99 1.65, O106 1.83, Cl110 2.25, Cl107 2.26, Cl108 2.30, Cl109 2.45", "O106": "Si75 1.66, Mo105 1.83"}, "bader_charges_e": {"Si75": 3.36, "H99": -0.05, "Mo105": 2.18, "O106": -1.26, "sum over the atoms from the gas": -0.83}, "gap_eV": {"r²SCAN+rVV10": 1.48, "HSE06-D3(BJ)": 2.46}, "dipole_e_Å": -0.27}]}, {"sort": "addition of its Mo=O across a bond of the face's Si", "equation": "MoOCl₄ → MoOCl₄*, with its Mo=O added across a bond of the face's Si, which opens", "reacting_bonds": {"where_the_path's_search_began": "with the molecule's Mo brought to an O atom bonded to two Si, and its O to a SiH bonded to three O, across the bond between those", "bonds_to_form": ["Mo105–O87", "O106–Si83"], "bonds_to_break": ["O87–Si83"]}, "outcome": "One saddle was found on the path.", "values": [{"quantity": "barrier, from the bound molecule to the highest saddle", "eV": {"r²SCAN+rVV10": 1.51, "HSE06-D3(BJ)": 1.78, "optB88-vdW": 1.5, "rev-vdW-DF2": 1.5, "ωB97M-V": 1.85}, "agreement": "The slab's 5 methods with dispersion span 0.35 eV, or 23% of r²SCAN+rVV10's value."}, {"quantity": "energy of the highest saddle, from the reactants apart", "eV": {"r²SCAN+rVV10": 1.01, "HSE06-D3(BJ)": 1.08, "optB88-vdW": 0.88, "rev-vdW-DF2": 1.07, "ωB97M-V": 1.3}, "agreement": "The slab's 5 methods with dispersion agree on the sign, and span 0.42 eV, or 42% of r²SCAN+rVV10's value."}, {"quantity": "reaction energy with all the products on the surface, from the reactants apart", "eV": {"r²SCAN+rVV10": 0.47, "HSE06-D3(BJ)": 0.52, "optB88-vdW": 0.36, "rev-vdW-DF2": 0.59, "ωB97M-V": 0.81}, "agreement": "The slab's 5 methods with dispersion agree on the sign, and span 0.45 eV, or 96% of r²SCAN+rVV10's value."}], "notes": ["HSE06-D3(BJ)'s values are less sure, since the program warned of the saddle and the path's end (dispersion reference change)."], "states": [{"state": "the saddle", "is": "a saddle", "energy_eV": 1.01, "lengths_Å": {"Mo105–O87": 2.16, "O106–Si83": 1.77, "O87–Si83": 1.98}, "angles_deg": {"Si83–O87–Mo105": 96, "O87–Si83–O106": 74}, "imaginary_wavenumber_per_cm": 79, "bonded_neighbours_Å": {"Si83": "H103 1.49, O77 1.63, O59 1.63, O106 1.77, O87 1.98", "O87": "Si63 1.66, Si83 1.98, Mo105 2.16", "Mo105": "O106 1.78, O87 2.16, Cl110 2.25, Cl107 2.29, Cl108 2.30, Cl109 2.30", "O106": "Si83 1.77, Mo105 1.78"}, "bader_charges_e": {"Si83": 3.24, "O87": -1.5, "Mo105": 2.47, "O106": -1.06, "sum over the atoms from the gas": -0.22}, "gap_eV": {"r²SCAN+rVV10": 1.23, "HSE06-D3(BJ)": 2.06}, "dipole_e_Å": 0.19}, {"state": "the path's end", "is": "a minimum", "energy_eV": 0.47, "lengths_Å": {"Mo105–O87": 1.88, "O106–Si83": 1.65, "O87–Si83": 3.0}, "bonded_neighbours_Å": {"Si83": "H103 1.46, O59 1.61, O77 1.62, O106 1.65", "O87": "Si63 1.63, Mo105 1.88", "Mo105": "O106 1.86, O87 1.88, Cl110 2.29, Cl109 2.31, Cl108 2.31, Cl107 2.32", "O106": "Si83 1.65, Mo105 1.86"}, "bader_charges_e": {"Si83": 3.23, "O87": -1.3, "Mo105": 2.57, "O106": -1.26, "sum over the atoms from the gas": -0.45}, "gap_eV": {"r²SCAN+rVV10": 1.96, "HSE06-D3(BJ)": 2.75}, "dipole_e_Å": -0.27}]}], "other_sorts_that_were_searched": [{"sort": "exchange of its Cl with the face's Si–H", "equation": "Si–H* + MoOCl₄ → Si–MoOCl₃* + HCl", "outcome": "The potential ranked it behind those above, so DFT didn't follow it."}, {"sort": "scission of its Mo–Cl bond", "equation": "MoOCl₄ → MoOCl₃* + Cl*", "outcome": "The potential ranked it behind those above, so DFT didn't follow it."}], "rates": {"about": "Rates are by transition-state theory, from each named method's energies on r²SCAN+rVV10's structures, with a value for each temperature. The spread is the range of the methods' logarithms. rev-vdW-DF2 and optB88-vdW are close kin, so their agreement shows little. Gases are ideal, with their translation, rigid rotation, symmetry number and spin. Calculated vibrations are r²SCAN+rVV10's harmonic ones, of the whole molecule and of the surface's light atoms that it engages. A small imaginary one counts as real, and any under 50 cm⁻¹ is raised to that. Estimated vibrations come from a rule of ours, which turns a gas's rigid motions into soft vibrations and is fitted to calculated ones, so their prefactors are only typical ones. On 919 calculated states, most of them outside that fit, it misses the free energy's thermal part by 12% on average (about 13-fold in a rate at 280 °C), and by far more with bulky ligands, so it's shifted to match a like calculated state where there is one. Every site is taken to cover 0.2 nm², to match the calculated one, to ignore its neighbours and to trap each molecule that strikes it while it's empty. Desorption follows from that by detailed balance. “At once” marks a constant over kT/h, about 10¹³ s⁻¹, where this theory fails and no spread is given. A reaction's rate is how fast an unreacted site is converted for good, if that were its only reaction. A product can fall back until its by-product leaves, or until a further step uses it up, which is assumed to take a second. Only the time that a site spends unreacted is counted, so a rate can exceed that step's. The rate includes the wait for a molecule, so it can't exceed the collisions, and methods that all reach that limit may still differ on the barrier. Tunnelling, other conformers and a weakly bound molecule's free gliding are left out, so the spread isn't the whole error. These are single steps on an ideal face, and not rates of growth.", "celsius": [150, 250, 350, 450], "gas_pressure_Pa": 10, "log10_collisions_with_a_site_per_second": [4.2, 4.2, 4.1, 4.1], "the_whole_molecule": {"vibrations": "calculated", "entropy_of_adsorption_J_per_mol_K_at_250_C_and_1_bar": -169, "desorption": {"log10_prefactor_per_second_at_250_C": 16.7, "arrhenius_activation_energy_eV_at_250_C": {"r²SCAN+rVV10": 0.39, "optB88-vdW": 0.51, "HSE06-D3(BJ)": 0.58, "ωB97M-V": 0.44}, "log10_rate_constant_per_second": {"r²SCAN+rVV10": [12.0, 12.9, "at once", "at once"], "rev-vdW-DF2": ["at once", "at once", "at once", "at once"], "optB88-vdW": [10.6, 11.8, 12.6, 13.1], "HSE06-D3(BJ)": [9.8, 11.1, 12.0, 12.6], "ωB97M-V": [11.5, 12.5, "at once", "at once"]}}, "log10_share_of_sites_taken_if_it_did_not_react": {"r²SCAN+rVV10": [-7.8, -8.8, -9.4, -9.9], "rev-vdW-DF2": [-8.7, -9.5, -10.0, -10.4], "optB88-vdW": [-6.4, -7.6, -8.4, -9.0], "HSE06-D3(BJ)": [-5.6, -7.0, -7.9, -8.6], "ωB97M-V": [-7.3, -8.4, -9.1, -9.5], "spread": [3.1, 2.5, 2.1, 1.8]}}, "reactions": [{"equation": "Si–H* + MoOCl₄ → Si–Cl* + MoHOCl₃", "vibrations": "calculated", "over_its_transition_state_from_the_bound_molecule": {"log10_prefactor_per_second_at_250_C": 12.2, "arrhenius_activation_energy_eV_at_250_C": {"r²SCAN+rVV10": 1.09, "rev-vdW-DF2": 1.09, "optB88-vdW": 1.14, "HSE06-D3(BJ)": 1.11, "ωB97M-V": 1.14}, "log10_rate_constant_per_second": {"r²SCAN+rVV10": [-0.9, 1.6, 3.3, 4.6], "rev-vdW-DF2": [-0.8, 1.7, 3.3, 4.6], "optB88-vdW": [-1.4, 1.2, 2.9, 4.2], "HSE06-D3(BJ)": [-1.0, 1.5, 3.2, 4.5], "ωB97M-V": [-1.4, 1.2, 2.9, 4.2], "spread": [0.6, 0.5, 0.4, 0.4]}}, "log10_reverse_rate_constant_per_second": {"r²SCAN+rVV10": [-3.6, -0.7, 1.3, 2.7], "rev-vdW-DF2": [-2.6, 0.1, 2.0, 3.3], "optB88-vdW": [-2.4, 0.3, 2.1, 3.5], "HSE06-D3(BJ)": [-5.0, -1.8, 0.4, 1.9], "ωB97M-V": [-7.6, -3.9, -1.4, 0.4], "spread": [5.2, 4.2, 3.5, 3.1]}, "desorption_of_its_by_product": {"log10_rate_constant_per_second": {"r²SCAN+rVV10": ["at once", "at once", "at once", "at once"], "rev-vdW-DF2": ["at once", "at once", "at once", "at once"], "optB88-vdW": ["at once", "at once", "at once", "at once"], "HSE06-D3(BJ)": [12.8, "at once", "at once", "at once"], "ωB97M-V": ["at once", "at once", "at once", "at once"]}}, "log10_chance_that_a_colliding_molecule_reacts_before_it_leaves": {"r²SCAN+rVV10": [-12.9, -11.3, -10.2, -9.4], "rev-vdW-DF2": [-13.8, -12.0, -10.8, -9.9], "optB88-vdW": [-12.0, -10.6, -9.6, -8.9], "HSE06-D3(BJ)": [-10.8, -9.7, -8.8, -8.2], "ωB97M-V": [-12.9, -11.4, -10.2, -9.4], "spread": [3.0, 2.3, 2.0, 1.7]}, "log10_rate_per_site_per_second_if_it_were_the_only_reaction": {"r²SCAN+rVV10": [-8.7, -7.1, -6.1, -5.3], "rev-vdW-DF2": [-9.6, -7.9, -6.7, -5.8], "optB88-vdW": [-7.8, -6.4, -5.5, -4.8], "HSE06-D3(BJ)": [-6.6, -5.5, -4.7, -4.1], "ωB97M-V": [-8.7, -7.2, -6.1, -5.3], "spread": [3.0, 2.4, 2.0, 1.7]}}, {"equation": "Si–H* + MoOCl₄ → Si–(MoOCl₄·H)*", "note": "By r²SCAN+rVV10 at 350 °C its product mostly falls back, so its rate rests on the assumed further step, and would be higher if that is quicker.", "vibrations": "calculated and estimated", "over_its_transition_state_from_the_bound_molecule": {"log10_prefactor_per_second_at_250_C": 12.0, "log10_rate_constant_per_second": {"r²SCAN+rVV10": [-2.9, -0.1, 1.9, 3.3], "rev-vdW-DF2": [-3.0, -0.2, 1.8, 3.2], "optB88-vdW": [-3.6, -0.6, 1.4, 2.9], "HSE06-D3(BJ)": [-4.9, -1.7, 0.5, 2.1], "ωB97M-V": [-5.9, -2.5, -0.2, 1.5], "spread": [3.0, 2.4, 2.1, 1.8]}}, "log10_rate_per_site_per_second_if_it_were_the_only_reaction": {"r²SCAN+rVV10": [-10.8, -9.2, -9.7, -10.3], "rev-vdW-DF2": [-11.8, -10.7, -11.1, -11.5], "optB88-vdW": [-10.0, -9.1, -9.8, -10.4], "HSE06-D3(BJ)": [-10.5, -8.6, -7.7, -8.3], "ωB97M-V": [-13.2, -10.9, -9.3, -9.1], "spread": [3.2, 2.3, 3.4, 3.2]}}, {"equation": "MoOCl₄ → MoOCl₄*, with its Mo=O added across a bond of the face's Si, which opens", "note": "By r²SCAN+rVV10 at 150 °C its product mostly falls back, so its rate rests on the assumed further step, and would be higher if that is quicker.", "vibrations": "calculated and estimated", "over_its_transition_state_from_the_bound_molecule": {"log10_prefactor_per_second_at_250_C": 12.2, "log10_rate_constant_per_second": {"r²SCAN+rVV10": [-6.2, -2.7, -0.3, 1.4], "rev-vdW-DF2": [-6.0, -2.6, -0.2, 1.5], "optB88-vdW": [-6.1, -2.6, -0.3, 1.5], "HSE06-D3(BJ)": [-9.4, -5.2, -2.5, -0.4], "ωB97M-V": [-10.3, -6.0, -3.1, -1.0], "spread": [4.3, 3.4, 2.9, 2.5]}}, "log10_rate_per_site_per_second_if_it_were_the_only_reaction": {"r²SCAN+rVV10": [-20.2, -19.0, -18.1, -17.5], "rev-vdW-DF2": [-21.6, -20.1, -19.1, -18.3], "optB88-vdW": [-18.9, -17.9, -17.2, -16.7], "HSE06-D3(BJ)": [-20.8, -19.4, -18.5, -17.8], "ωB97M-V": [-24.2, -22.2, -20.9, -19.9], "spread": [5.3, 4.3, 3.7, 3.2]}}]}, "notes_on_the_results": {"doubts": ["D3's coefficients for Mo switch near these structures, by a step of about 0.08 eV for each such atom, so HSE06-D3(BJ)'s values are less sure."]}, "run_times": ["placing of the adsorbate's starts, by geometry alone: 3 s on 4 vCPUs (AMD EPYC).", "relaxations with a learned potential, and not DFT, 2 runs (110 atoms): 1 to 31 s each on one shared H100.", "anneals by molecular dynamics, and relaxations with a learned potential, and not DFT, 4 runs (104 to 110 atoms): 41 to 87 s each on one shared H100.", "search for poses with the learned potential PET-MAD-S 1.6.0 and D3 (110 atoms): 1,166 s on 16 vCPUs (AMD EPYC).", "r²SCAN+rVV10 relaxation, with the learned potential PET-MAD choosing the steps, 13 runs (104 to 110 atoms): 33 to 147 s each on 16 vCPUs (AMD EPYC, Intel Xeon).", "r²SCAN+rVV10 single point, with a search for lower electronic states, 18 runs (104 to 110 atoms): 52 to 308 s each on 16 vCPUs (AMD EPYC, Intel Xeon).", "r²SCAN+rVV10 relaxation of a molecule in the DFT code, with the learned potential PET-MAD choosing the steps, 2 runs (6 atoms): 19 to 59 s each on 8 vCPUs (AMD EPYC, Intel Xeon).", "r²SCAN+rVV10 single point of a molecule in the DFT code, with a search for lower electronic states, 2 runs (6 atoms): 23 to 26 s each on 8 vCPUs (AMD EPYC).", "search for the step's paths with the learned potential PET-MAD and D3(BJ), 5 runs (110 atoms): 828 to 3,398 s each on 16 vCPUs (AMD EPYC, Intel Xeon).", "first guesses at the step's saddles with the learned potential PET-MAD and D3(BJ), 5 runs (110 atoms): 209 to 386 s each on 16 vCPUs (AMD EPYC, Intel Xeon).", "searches for saddles and their ends with a learned potential, and not DFT, 15 runs (110 atoms): 12 to 89 s each on one shared H100.", "turning groups about their bonds, with no energies, 5 runs: 2 to 4 s each on 4 vCPUs (AMD EPYC).", "checks of the proposed structures with the learned potential PET-MAD and D3(BJ), 5 runs (110 atoms): 80 to 115 s each on 8 vCPUs (AMD EPYC, Intel Xeon).", "r²SCAN+rVV10 search for saddles and their ends in the DFT code, with the learned potential PET-MAD choosing the steps, 3 runs (110 atoms): 706 to 2,568 s each on 32 vCPUs (AMD EPYC, Intel Xeon).", "rev-vdW-DF2 single point of a molecule in the DFT code, with a search for lower electronic states, 2 runs (6 atoms): 18 to 56 s each on 8 vCPUs (AMD EPYC, Intel Xeon).", "optB88-vdW single point of a molecule in the DFT code, with a search for lower electronic states, 2 runs (6 atoms): 18 to 19 s each on 8 vCPUs (AMD EPYC).", "HSE06-D3(BJ) single point of a molecule in the DFT code, with a search for lower electronic states, 2 runs (6 atoms): 22 to 29 s each on 8 vCPUs (AMD EPYC).", "ωB97M-V single point of a molecule in the DFT code, with a search for lower electronic states, 2 runs (6 atoms): 63 to 179 s each on 8 vCPUs (AMD EPYC, Intel Xeon).", "rev-vdW-DF2 single point, with a search for lower electronic states, 2 runs (104 to 110 atoms): 49 to 74 s each on 16 vCPUs (AMD EPYC, Intel Xeon).", "optB88-vdW single point, with a search for lower electronic states, 2 runs (104 to 110 atoms): 63 to 141 s each on 16 vCPUs (AMD EPYC, Intel Xeon).", "HSE06-D3(BJ) single point, with a search for lower electronic states, 2 runs (104 to 110 atoms): 314 to 535 s each on 16 vCPUs (Intel Xeon).", "ωB97M-V single point, with a search for lower electronic states, 2 runs (104 to 110 atoms): 633 to 903 s each on 16 vCPUs (Intel Xeon).", "rev-vdW-DF2 single points on 4 structures in the DFT code, with a search for lower electronic states (110 atoms): 213 s on 16 vCPUs (AMD EPYC).", "optB88-vdW single points on 4 structures in the DFT code, with a search for lower electronic states (110 atoms): 198 s on 16 vCPUs (AMD EPYC).", "HSE06-D3(BJ) single points on 4 structures in the DFT code, with a search for lower electronic states (110 atoms): 1,238 s on 16 vCPUs (AMD EPYC).", "ωB97M-V single points on 4 structures in the DFT code, with a search for lower electronic states (110 atoms): 5,536 s on 16 vCPUs (Intel Xeon).", "rev-vdW-DF2 single points on 3 structures in the DFT code, with a search for lower electronic states, 2 runs (110 atoms): 224 to 317 s each on 16 vCPUs (Intel Xeon).", "optB88-vdW single points on 3 structures in the DFT code, with a search for lower electronic states, 2 runs (110 atoms): 114 to 229 s each on 16 vCPUs (AMD EPYC, Intel Xeon).", "HSE06-D3(BJ) single points on 3 structures in the DFT code, with a search for lower electronic states, 2 runs (110 atoms): 534 to 866 s each on 16 vCPUs (AMD EPYC, Intel Xeon).", "ωB97M-V single points on 3 structures in the DFT code, with a search for lower electronic states, 2 runs (110 atoms): 1,864 to 4,759 s each on 16 vCPUs (AMD EPYC, Intel Xeon).", "r²SCAN+rVV10 force constants by finite differences in the DFT code, 8 runs (104 to 110 atoms): 220 to 1,015 s each on 16 vCPUs (Intel Xeon).", "r²SCAN+rVV10 force constants by finite differences in the DFT code, 2 runs (6 atoms): 155 to 172 s each on 8 vCPUs (AMD EPYC)."]}